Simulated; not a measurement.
{"formula": "Cs2AsOF5", "space_group": "I4mm", "property": "band gap", "method": {"name": "HSE06, without phonons or spin–orbit coupling, but for the values that name the coupling", "program": "dft", "known_error": "In our tests on crystals other than halides to which it gave 4 to 6 eV, HSE06 missed 14 measured band gaps by 0.4 eV on average, nearly always too narrow, and 28 edges of absorption by as much, either way."}, "notes": ["Coordinates of k are in the reciprocal axes of the conventional cell."], "structure": {"cell": {"a": 6.247, "c": 9.434}, "sites": [["Cs", "4b", 0, 0.5, 0], ["As", "2a", 0, 0, 0.2358], ["O", "2a", 0, 0, 0.0601], ["F", "2a", 0, 0, 0.4285], ["F", "8c", 0.2031, 0.2031, 0.2582]], "relaxed_in": "r²SCAN", "starting_structure": "a calculated one from the Alexandria database"}, "values": {"band_gap_eV": 5.42, "gap_type": "indirect", "valence_top_at": "zone-boundary point k = (0, 0, 1)", "conduction_bottom_at": "Γ", "least_direct_gap_eV": 5.48, "least_direct_gap_at": "Γ", "band_gap_with_spin_orbit_eV": 5.42}, "ground_state": {"method": "r²SCAN", "program": "dft", "energy_above_hull_meV_per_atom": 0, "band_gap_eV": 4.21, "magnetic_order": "none"}, "notes_on_the_results": {"notes": ["Spin–orbit coupling doesn't change the gap in r²SCAN on this structure, and so is taken not to change HSE06's."]}, "run_times": {"this_property": ["HSE06 single point with band energies (9 atoms, 3×3×3 k-mesh, bands at 4 k-points): 14 s on 16 vCPUs (Intel Xeon).", "r²SCAN+SOC single point with band energies (9 atoms, 75 k-points, with a search for the band edges over many further k-points): 28 s on 16 vCPUs (Intel Xeon).", "Together these used 11 vCPU-minutes.", "Of these, the runs added for a study of the band edges with spin–orbit coupling (methods run: r²SCAN+SOC) used 7.5 vCPU-minutes.", "A calculation may also rest on runs that weren't added for it."]}}